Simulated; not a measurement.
{"formula": "ZrAs2O7", "space_group": "C2/c", "property": "refractive index and optical absorption", "method": {"name": "r²SCAN by independent particles, moved to HSE06's gap, without excitons, local fields, phonons or spin–orbit coupling", "program": "dft", "known_error": "In our tests on 54 crystals with direct gaps over 1.2 eV, it missed the refractive index measured below the gap by 3% on average, while Abbe numbers were about a quarter too high, and absorption near the edge was often only half the measured."}, "notes": ["The onsets share the error of HSE06's gap. In our tests on 19 crystals other than halides to which it gave over 6 eV, HSE06 missed the measured gap, mostly an edge of absorption, by 0.65 eV on average, and was usually too narrow.", "The remaining notes are on the crystal's structure and ground state.", "The gap in r²SCAN is typically 20 to 30% too narrow, by our tests."], "values": {"refractive_index_at_long_wavelengths": 1.76, "electronic_permittivity": 3.11, "refractive_index_at_589_nm": 1.79, "refractive_index_at_589_nm_by_polarisation": {"at 7° from a": 1.77, "along b": 1.78, "nearly perpendicular to the ab plane": 1.81}, "birefringence_at_long_wavelengths": 0.04, "birefringence_at_589_nm": 0.043, "abbe_number": 45, "onset_of_direct_absorption_at_1_per_μm_eV": 6.36, "onset_above_band_gap_eV": 0.35, "onset_of_direct_absorption_at_10_per_μm_eV": 6.67, "direct_absorption_at_589_nm_per_μm": 0, "efficiency_of_an_ideal_solar_cell_0.5_μm_thick_by_direct_absorption_percent": 0.0}, "structure": {"cell": {"a": 7.156, "b": 8.314, "c": 9.847, "beta": 103.07}, "sites": [["Zr", "4a", 0, 0, 0], ["As", "8f", 0.1892, 0.3633, 0.2017], ["O", "4e", 0, 0.4651, 0.25], ["O", "8f", 0.1042, 0.1884, 0.1319], ["O", "8f", 0.1446, 0.1599, 0.6508], ["O", "8f", 0.2411, 0.0184, 0.9135]], "relaxed_in": "r²SCAN", "starting_structure": "a guess, made by putting other elements into another crystal's structure, and relaxing or resizing it with learned potentials"}, "ground_state": {"method": "r²SCAN", "program": "dft", "energy_above_hull_meV_per_atom": 0, "magnetic_order": "none"}, "notes_on_the_results": {"notes": ["Every transition is moved up by 1.25 eV, which makes the least direct gap 6.10 eV, as in HSE06. The band gap in HSE06 is 6.01 eV, and without phonons nothing is absorbed between the two.", "The transition across r²SCAN's least direct gap, at Γ, is forbidden or nearly so: its Kane energy 2|p|²/m is under 0.01 eV. The first transition at that point whose mean Kane energy is 1 eV or more lies 0.65 eV higher.", "Some polarisation reaches 1 per μm at 6.33 eV, and at 6.46 eV all of them do, a spread of 0.14 eV. The first polarisation lies nearly perpendicular to the ab plane and the last at 6° from a, 88° apart.", "Up to 13 eV, the mean ε₂, smoothed, has peaks of 4.9 at 7.8 eV and 3.2 at 12.1 eV."]}, "run_times": {"this_property": ["HSE06 single point with band energies (20 atoms, 30 k-points, bands at 5 k-points): 30 s on 16 vCPUs (AMD EPYC).", "r²SCAN single point with independent-particle optics, 2 runs (20 atoms, 75 k-points): 36 s (1 k-point for the optics, 49 empty bands) and 7.9 min (71 empty bands) on 4 vCPUs (AMD EPYC).", "Together these used 42 vCPU-minutes."]}}